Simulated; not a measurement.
{"formula": "BaMgZnSn2", "space_group": "I-4m2", "property": "Bader charges", "method": {"name": "r²SCAN, with Bader's analysis of the density", "program": "our DFT code", "known_error": "In our tests on over 100 crystals, our DFT code's and VASP's mean charges of an element differed by 0.01 e in the median, and by about 0.3 e at most, in perchlorates, where our DFT code's match a calculation with all the electrons."}, "notes": ["A Bader charge is not an oxidation state: in a salt it's usually smaller, and in an alloy it also counts how the atoms share the space.", "Our own script averages the atoms' charges, and gives any maximum of the density on a bond between two like atoms of a non-metal or metalloid to those atoms.", "Electrons between the atoms, as in an electride, count as an atom's unless the density has a maximum there.", "The values leave out spin–orbit coupling."], "structure": {"cell": {"a": 4.83, "c": 11.871}, "sites": [["Ba", "2a", 0, 0, 0], ["Mg", "2c", 0, 0.5, 0.25], ["Zn", "2d", 0, 0.5, 0.75], ["Sn", "4e", 0, 0, 0.3776]], "relaxed_in": "r²SCAN", "starting_structure": "a calculated one from the Alexandria database"}, "values": {"mean_charges_e": {"Ba": 1.26, "Mg": 1.48, "Zn": -0.09, "Sn": -1.32}, "mean_basin_volumes_Å3": {"Ba": 29.1, "Mg": 7.9, "Zn": 21.6, "Sn": 39.9}}, "ground_state": {"method": "r²SCAN", "program": "our DFT code", "energy_above_hull_meV_per_atom": 46, "magnetic_order": "none"}, "notes_on_the_results": {"notes": ["The remaining notes are on the crystal's structure and ground state.", "The crystal lies 46 meV per atom above another structure of this formula, one from our own calculations in space group P4/nmm."]}, "run_times": {"this_property": ["Our DFT code, r²SCAN single point with Bader charges (5 atoms, 600 k-points): 19 s on 4 vCPUs (AMD EPYC)."]}}